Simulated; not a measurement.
{"formula": "La3In4Ga2", "space_group": "C2/m", "property": "optical response and colour of a metal", "method": {"name": "r²SCAN", "program": "dft", "known_error": "In our tests on 21 metals, its reflectance near 633 nm missed the measured one by 4 percentage points in the median, but by 19 to 28 in copper, TiN and AuAl₂, and in an earlier test by 38 in VN."}, "notes": ["The spectrum is that of independent particles, without local fields or spin–orbit coupling. The free electrons' damping isn't calculated, but taken as 0.1 eV. The transitions between bands are smeared by 0.1 eV, and their lifetimes, which would smooth peaks and dips, are left out.", "A reflectance is a flat surface's at normal incidence, and the colour is that of its mirror reflection in daylight. They and ε are means over polarisations. The film is free-standing and has that mean ε, and the sunlight is AM1.5G. The sphere is far smaller than the wavelength, and a value for a range is a mean over photon energy.", "r²SCAN misplaces the f levels of La, so the transitions from or to them are unreliable.", "The lowest plasmon is taken as the first energy at which ε₁ rises through zero with an ε₂ under 2, or under 5 if that zero is sharp. The strongest peak of energy loss can lie far higher. Over 8 eV ε₁ often grazes zero, so the plasmon can be many eV wide, and another zero could have counted. Its energy hasn't been tested against measurement."], "values": {"unscreened_plasma_energy_of_free_electrons_eV": 3.09, "least_unscreened_plasma_energy_over_polarisations_eV": 2.97, "polarisation_of_plasmon_and_onset": "none, as they are those of the mean ε", "lowest_plasmon_eV": 12.04, "interband_onset_eV": null, "reflectance_percent": {"450 nm": 47, "550 nm": 46, "633 nm": 47, "650 nm": 47}, "permittivity_at_633_nm": {"ε1": 4.8, "ε2": 17}, "interband_ε2": {"0.5 eV": 19, "0.75 eV": 18, "1 eV": 24, "1.25 eV": 25, "1.5 eV": 19, "2 eV": 17, "3 eV": 15, "5 eV": 8.9}, "colour_CIELAB": {"L*": 74, "a*": 1, "b*": -1, "C*": 1}, "sunlight_absorbed_by_an_opaque_piece_percent": 50, "daylight_through_a_10_nm_film_percent": 27, "width_of_hyperbolic_range_eV": 0.0, "absorption_of_a_small_sphere_in_water_um2_per_um3": {"400 to 700 nm": 14, "700 to 1350 nm": 5.9}, "mean_interband_ε2_from_800_to_2500_nm": 21}, "structure": {"cell": {"a": 12.094, "b": 4.606, "c": 9.21, "beta": 101.87}, "sites": [["La", "2a", 0, 0, 0], ["La", "4i", 0.3302, 0, 0.338], ["In", "4i", 0.0429, 0, 0.3693], ["In", "4i", 0.2894, 0, 0.9447], ["Ga", "4i", 0.367, 0, 0.6965]], "relaxed_in": "r²SCAN", "starting_structure": "a calculated one from the Alexandria database"}, "ground_state": {"method": "r²SCAN", "program": "dft", "energy_above_hull_meV_per_atom": 36, "magnetic_order": "none"}, "notes_on_the_results": {"notes": ["The free electrons' plasma energy is 3.09 eV (3.3 along b, 3.0 nearly perpendicular to the bc plane and 3.0 at 7° from c). The mean ε₁ first rises through zero at 0.66 eV, but with an ε₂ of 19 that is too damped to count as a plasmon. The lowest zero that is sharp, or has little loss, is the plasmon at 12.04 eV.", "Up to 8 eV, the mean ε₂ of the transitions between bands has a local peak of 26 at 1.2 eV. It is already over 1 at 0.3 eV, the lowest energy that is looked at, so no onset is given. A clear window, in which it stays under 1 just above the plasmon, is looked for only where the plasmon lies under 5 eV.", "At 633 nm, depending on the polarisation, the reflectance runs from 46 to 48%, a contrast of 2 points.", "The absorption of a small sphere of it in water has no strong, clear peak between 0.5 and 5 eV, but rises to 56 μm² per μm³ by 5 eV. The sphere's plasmon needs ε₁ near −3.5 and a small ε₂.", "From 2.79 eV to 3.66 eV, ε₁ is negative for one polarisation and positive for another, and that is the widest of several such stretches. But to count as hyperbolic it has to be larger in size than ε₂ in both, and no such range is 0.05 eV wide. Within that stretch it comes nearest at 3.16 eV, where ε is −2.5 + 13i along b and 3.5 + 12i at 42° from a."]}, "run_times": {"this_property": ["r²SCAN single point with independent-particle optics (9 atoms, 240 k-points, 162 bands, k·p interpolation between the k-points): 2.9 min on 4 vCPUs (Intel Xeon)."]}}